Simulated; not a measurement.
{"formula": "SmZn3P3", "space_group": "P6_3/mmc", "property": "band gap", "method": {"name": "HSE06, without phonons or spin–orbit coupling", "program": "our DFT code", "known_error": "In our tests on six semiconductors with 4f electrons in the core, HSE06's gap was narrower than the measured one, mostly an edge of absorption, by 0.35 eV on average and by up to 0.6."}, "notes": ["Real 4f levels can lie within the gap, and absorb light below it.", "The remaining notes are on the crystal's structure and ground state.", "Sm is calculated as trivalent, with its 4f electrons held in the core, so their moment and levels are left out. Its PAW file is pslibrary's, regenerated with an added f projector that was set by agreement with VASP.", "Sm's empty 4f level may really lie below the conduction band, and narrow the gap."], "values": {"band_gap_eV": 0.59, "gap_type": "indirect", "valence_top_at": "Γ", "conduction_bottom_at": "M", "least_direct_gap_eV": 1.79, "least_direct_gap_at": "Γ"}, "structure": {"cell": {"a": 4.001, "c": 19.919}, "sites": [["Sm", "2a", 0, 0, 0], ["Zn", "2c", "1/3", "2/3", 0.25], ["Zn", "4f", "1/3", "2/3", 0.6296], ["P", "2d", "1/3", "2/3", 0.75], ["P", "4f", "1/3", "2/3", 0.087]], "relaxed_in": "r²SCAN", "starting_structure": "a calculated one from the Materials Project"}, "ground_state": {"method": "r²SCAN", "program": "our DFT code", "energy_above_hull_meV_per_atom": 0, "band_gap_eV": 0.26, "magnetic_order_without_4f_moments": "none"}, "run_times": {"this_property": ["Our DFT code, HSE06 single point with band energies (14 atoms, 98 k-points, bands at 2 k-points): 2.1 min on 16 vCPUs (AMD EPYC)."]}}